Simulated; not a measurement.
{"formula": "MgNb4Pt5", "space_group": "P4/mmm", "property": "optical response and colour of a metal", "method": {"name": "r²SCAN", "program": "dft", "known_error": "In our tests on 21 metals, its reflectance near 633 nm missed the measured one by 4 percentage points in the median, but by 19 to 28 in copper, TiN and AuAl₂, and in an earlier test by 38 in VN."}, "notes": ["The spectrum is that of independent particles, without local fields or spin–orbit coupling. The free electrons' damping isn't calculated, but taken as 0.1 eV. The transitions between bands are smeared by 0.1 eV, and their lifetimes, which would smooth peaks and dips, are left out.", "A reflectance is a flat surface's at normal incidence, and the colour is that of its mirror reflection in daylight. They and ε are means over polarisations. The film is free-standing and has that mean ε, and the sunlight is AM1.5G. The sphere is far smaller than the wavelength, and a value for a range is a mean over photon energy.", "The lowest plasmon is taken as the first energy at which ε₁ rises through zero with an ε₂ under 2, or under 5 if that zero is sharp. The strongest peak of energy loss can lie far higher. Over 8 eV ε₁ often grazes zero, so the plasmon can be many eV wide, and another zero could have counted. Its energy hasn't been tested against measurement."], "structure": {"cell": {"a": 2.827, "c": 20.026}, "sites": [["Mg", "1a", 0, 0, 0], ["Nb", "2g", 0, 0, 0.194], ["Nb", "2g", 0, 0, 0.3981], ["Pt", "1d", 0.5, 0.5, 0.5], ["Pt", "2h", 0.5, 0.5, 0.0953], ["Pt", "2h", 0.5, 0.5, 0.2958]], "relaxed_in": "r²SCAN", "starting_structure": "a calculated one from the Alexandria database"}, "values": {"unscreened_plasma_energy_of_free_electrons_eV": 5.43, "least_unscreened_plasma_energy_over_polarisations_eV": 3.83, "polarisation_of_plasmon_and_onset": "across c", "lowest_plasmon_eV": 11.46, "interband_onset_eV": null, "reflectance_percent": {"450 nm": 54, "550 nm": 62, "633 nm": 65, "650 nm": 66}, "permittivity_at_633_nm": {"ε1": -9.4, "ε2": 29}, "interband_ε2": {"0.5 eV": 63, "0.75 eV": 44, "1 eV": 43, "1.25 eV": 43, "1.5 eV": 40, "2 eV": 27, "3 eV": 16, "5 eV": 12}, "plasmonic_quality_−ε1/ε2_at_633_nm": 0.33, "colour_CIELAB": {"L*": 83, "a*": -1, "b*": 7, "C*": 7}, "sunlight_absorbed_by_an_opaque_piece_percent": 35, "daylight_through_a_10_nm_film_percent": 18, "width_of_hyperbolic_range_eV": 0.0, "absorption_of_a_small_sphere_in_water_um2_per_um3": {"400 to 700 nm": 14, "700 to 1350 nm": 3.5}, "mean_interband_ε2_from_800_to_2500_nm": 45}, "ground_state": {"method": "r²SCAN", "program": "dft", "energy_above_hull_meV_per_atom": 5, "magnetic_order": "none"}, "notes_on_the_results": {"notes": ["The free electrons' plasma energy is 5.43 eV (6.1 across c and 3.8 along c). The plasmon is given for light polarised across c, where the crystal conducts best. That polarisation's ε₁ first rises through zero at 1.08 eV, but with an ε₂ of 45 that is too damped to count as a plasmon. The lowest zero that is sharp, or has little loss, is the plasmon at 11.46 eV.", "For light polarised across c, the ε₂ of the transitions between bands is already over 1 at 0.3 eV, the lowest energy that is looked at, so no onset is given. A clear window, in which it stays under 1 just above the plasmon, is looked for only where the plasmon lies under 5 eV.", "At 633 nm, depending on the polarisation, it reflects 68% across c and 58% along c, a contrast of 10 points.", "The absorption of a small sphere of it in water has no strong, clear peak between 0.5 and 5 eV, but rises to 43 μm² per μm³ by 5 eV. The sphere's plasmon needs ε₁ near −3.5 and a small ε₂.", "From 2.90 eV to 5.27 eV, ε₁ is negative for one polarisation and positive for another, and that is the widest of several such stretches. But to count as hyperbolic it has to be larger in size than ε₂ in both, and no such range is 0.05 eV wide. Within that stretch it comes nearest at 4.60 eV, where ε is −4.9 + 12i across c and 5.2 + 13i along c."]}, "run_times": {"this_property": ["r²SCAN single point with independent-particle optics (10 atoms, 484 k-points, 242-point k-mesh for the optics, 172 bands, k·p interpolation between the k-points): 2.7 min on 4 vCPUs (AMD EPYC)."]}}